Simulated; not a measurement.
{"formula": "Rb3Ce2PuTe6", "space_group": "C2/m", "property": "orbital make-up of the electronic states", "method": {"name": "r²SCAN+rVV10, with Löwdin's projections of the states", "program": "our DFT code", "known_error": "In our tests on 61 crystals, our DFT code and VASP agreed within 0.05 eV on a centre and 1 point on a share nine times in ten, but another choice of orbitals often changes a share by 10 to 60% of itself, and typically moves a centre by 0.1 eV, or by 0.3 for an early metal's d and 0.7 for a metal's p."}, "notes": ["Our DFT code projects the states on free atoms' orbitals, made orthogonal by Löwdin's method, and our own script averages over energy, so counts and shares are approximate.", "A shell's centre is the mean energy of the middle 80% of its filled states, over all its element's atoms, and its marks are the means around their 10% and 90% points. Its count includes its share of the bonds, so a formally empty shell has one too.", "Energies are from the valence-band top, and states are counted down to −12 eV, or −17 for Rb 4p, Ce 5d, Pu 6d, Te 5s and Te 5p. A shell may have gaps between its marks, so its centre is a mean and needn't be a level. Weight in a distant band can pull a mark far out, and the centre too.", "In reality the 5f states of Pu are much changed by spin–orbit coupling and by correlation, which are left out, so their figures are only a rough guide.", "The shares of the highest filled and the lowest empty state are means over any states that are degenerate with them. Those within 0.3 eV can differ, since a flatter band nearby can outweigh that state.", "The rest of the states lies in shells that aren't named, such as most elements' outer s, or in no orbital, as between the atoms. Most metals' empty p shells aren't projected on, so their neighbours' counts and shares take in part of that weight.", "The d shells of Ce and Pu are wide enough to take in part of the neighbours' states, so their weight in the filled states can be too high.", "These states are calculated without spin–orbit coupling, which would split Ce 4f, Rb 4p and Te 5p.", "The remaining notes are on the crystal's structure and ground state.", "r²SCAN leaves the 4f electron of trivalent Ce at the Fermi level, which can make an insulator a metal. A partly filled 4f shell has several states in r²SCAN, and a calculation can end in one that is up to 0.1 eV per atom above the lowest.", "A partly filled 5f shell has several states in r²SCAN, and a calculation can end in one that is up to 0.1 eV per atom above the lowest, with another gap and another ranking of the magnetic orders.", "Beside the open 4f shell of trivalent Ce, Eu or Yb, the gap in r²SCAN+rVV10 usually opens at the 4f levels, and was 4 to 8 times too narrow in our tests on five oxides.", "r²SCAN+rVV10 can choose the wrong magnetic order, or give one to a crystal that really has none."], "caution": "The crystal's structure or ground state is in some doubt; see the notes after the results.", "values": {"filled_shells": {"Rb 4p": {"electrons_per_atom": 6.0, "centre_eV": -11.59, "lower_mark_eV": -11.8, "upper_mark_eV": -11.2}, "Ce 5d": {"electrons_per_atom": 1.8, "centre_eV": null, "lower_mark_eV": null, "upper_mark_eV": -1.7}, "Ce 4f": {"electrons_per_atom": 1.2, "centre_eV": -0.16, "lower_mark_eV": -1.4, "upper_mark_eV": 0.0}, "Pu 6d": {"electrons_per_atom": 2.1, "centre_eV": null, "lower_mark_eV": null, "upper_mark_eV": -1.8}, "Pu 5f": {"electrons_per_atom": 5.3, "centre_eV": -1.05, "lower_mark_eV": -2.0, "upper_mark_eV": -0.6}, "Te 5s": {"electrons_per_atom": 1.7, "centre_eV": -10.41, "lower_mark_eV": -11.1, "upper_mark_eV": -10.2}, "Te 5p": {"electrons_per_atom": 4.7, "centre_eV": -2.05, "lower_mark_eV": -3.0, "upper_mark_eV": -1.2}}, "shares_within_0.3_eV_of_the_valence_band_top_percent": {"Ce 4f": 100}, "shares_within_0.3_eV_of_the_conduction_band_bottom_percent": {"Pu 5f": 87, "Te 5p": 8, "Ce 5d": 2, "Ce 4f": 1, "the rest": 2}, "shares_of_the_highest_filled_state_percent": {"Ce 4f": 100}, "shares_of_the_lowest_empty_state_percent": {"Pu 5f": 90, "Te 5p": 5, "Ce 5d": 3, "the rest": 2}, "other_spins_edge_below_the_valence_band_top_eV": 0.37, "other_spins_edge_above_the_conduction_band_bottom_eV": 0.55, "top_and_bottom_have_opposite_spins": true}, "structure": {"cell": {"a": 8.04, "b": 14.003, "c": 8.813, "beta": 107.84}, "sites": [["Rb", "2a", 0, 0, 0], ["Rb", "4g", 0, 0.3322, 0], ["Ce", "4h", 0, 0.1664, 0.5], ["Pu", "2d", 0, 0.5, 0.5], ["Te", "4i", 0.2397, 0, 0.7071], ["Te", "8j", 0.2331, 0.3348, 0.7064]], "relaxed_in": "r²SCAN+rVV10", "starting_structure": "a calculated one from the Alexandria database"}, "ground_state": {"method": "r²SCAN+rVV10", "program": "our DFT code", "energy_above_hull_meV_per_atom": 0, "magnetic_order": "ferrimagnetic", "kind_of_order_is_decided_in_this_method": false}, "notes_on_the_results": {"notes": ["Part of Ce 5d lies far down, among the s bands, which pull its lower mark down to −8.9 eV, and can pull its centre too, which comes out at −2.80 eV, so neither is given as a value.", "Part of Pu 6d lies far down, among the s bands, which pull its lower mark down to −10.5 eV, and can pull its centre too, which comes out at −3.56 eV, so neither is given as a value.", "The highest energy at which Rb 4p holds most of the states is −11.44 eV, and the next band begins 0.35 eV above that.", "The remaining notes are on the crystal's structure and ground state.", "The ground state's moments on plutonium are the spins alone, without the orbital moments that spin–orbit coupling brings. The real moments on plutonium, and their order, may be quite different, or they may vanish.", "The magnetic order is undecided, since the lowest states are too close to rank with confidence."]}, "run_times": {"this_property": ["Our DFT code, r²SCAN+rVV10 single point with density of states (12 atoms, 100 k-points, 567-point k-mesh for the density of states, spin-polarised): 7.0 min on 16 vCPUs (Intel Xeon)."]}}